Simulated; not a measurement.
{"material": "amorphous SiO₂/largely crystalline HfO₂ with an oxide layer of 75% Ti and 25% Bi", "family": "dipole layers between amorphous silica and largely crystalline hafnia", "design": {"dopant": "Ti", "codopant": "Bi", "share": 25}, "added_cations_1e14_per_cm2": {"Bi": 1.81, "Ti": 5.44}, "method": "Learned potentials made this structure. NEP89 quenched the two films, and PET-MAD relaxed them, and then, with every mass set to 25 u, melted the middle of the stack at 5000 K, held it at 3200 K for 4.5 ps, cooled it to 1400 K in 9 ps and then to 100 K, and relaxed it. r²SCAN at 500 eV (PAW, Γ point, dipole correction) then relaxed it for up to 12 steps, towards 0.12 eV/Å. Atoms tagged 0 stayed where the potentials put them, and those tagged 2 moved as one body. The undoped stacks' and crystalline oxides' values were calculated beforehand in the DFT code, with the same PAW files. A threshold shift is the vacuum step of a blank, which is the same stack with a layer of HfO₂, less this stack's.", "check_against_measurements": "This method missed its check: for six elements, differences between mean shifts were 0.32 V off, where 0.25 was allowed and predicting no change gives 0.44. That supports a large change's direction, and not its size. The other quantities are unchecked. No measured shift was compared for Bi. Measured with Ti alone, in other stacks: about +0.25 V for 1 nm of its oxide (Maeng et al., Applied Physics Letters 96, 082905, 2010).", "limits": "There is no silicon channel, gate metal or fixed charge, and the layer was put at the interface by hand. The potentials have no explicit long-range electrostatics. PET-MAD's energies favour large dipoles more than r²SCAN's do, so it probably exaggerates differences between layers. The slab's free faces can set its gap. The melt's height is fixed by an assumed volume for each oxide, which the added thickness mostly repeats.", "note": "This is one small glass. Its step scatters from glass to glass by 0.6 to 1.2 V, depending on the layer, so only the mean of many is a prediction. A state's shares are as the DFT code divides it among the atoms, and another division would give other shares.", "zero_of_the_shifts": "The blank only adds HfO₂ to HfO₂, which should shift nothing, yet its vacuum step lies 0.26 ± 0.05 V from that of the stack with no layer, for an unknown cause. So the zero of these shifts is unsure by about that much, and those from the blank were mostly more negative than the measured ones.", "threshold_shift_of_all_cells_V": {"mean": -0.28, "standard_error": 0.057, "cells": 126, "mean_from_the_stack_with_no_layer": -0.018}, "r2SCAN": {"vacuum_step_hafnia_less_silica_eV": -1.101, "slab_gap_eV": 3.001, "highest_filled_state_shares": {"O": 0.95, "Si": 0.0, "Hf": 0.04, "Ti": 0.0, "Bi": 0.0}, "lowest_empty_state_shares": {"O": 0.28, "Si": 0.0, "Hf": 0.05, "Ti": 0.61, "Bi": 0.07}, "threshold_shift_V": -0.728, "largest_force_left_eV_per_angstrom": 0.091, "dopants": {"Bi": {"effective_coordination_number": 3.76, "oxygen_bond_angstrom": 2.216, "share_of_its_oxygens_on_Si": 0.38, "share_of_its_oxygens_on_Hf": 0.75}, "Ti": {"effective_coordination_number": 4.4, "oxygen_bond_angstrom": 1.866, "share_of_its_oxygens_on_Si": 0.28, "share_of_its_oxygens_on_Hf": 0.68}}, "Si_O_Si_bridges": 42, "oxygens_on_one_Si": 12, "O_O_bonds": 0}, "structure_from_the_learned_potentials": {"cell_angstrom": [10.5, 10.5, 29.0], "elements": "O O Si O O Si O O O O Si Si O Si O O Si Si Si O Si O O O Si Si O O O O Si Si O O O O Si O O O O O Si O Si Si O Si O O O O Si O O O O O O O O Si O Si Si Si O O Si O O O O O Hf O O O O O O Hf Hf Hf Hf O Hf Hf O O O O O O O Hf O Hf O O O O O O Hf O Hf Hf O O Hf O Hf O O O O O Hf Hf Hf O O Hf O O O Hf O O O Hf Hf O O Hf O O O O Hf Hf O O O Ti Ti Ti O Ti O O O Ti O O O Bi O O O O Ti O O Bi O", "tags": "10011100110111100111001010010100011010000001010000110001011001111111010121122121211112211111222221211221122211222122111111112222111221221211222211111111111111111111111", "positions_angstrom": [[8.165, 3.547, 14.812], [4.109, 6.675, 7.342], [1.584, 4.051, 7.866], [9.666, 1.356, 10.118], [0.068, 2.135, 16.583], [8.822, 2.522, 10.807], [2.352, 7.379, 5.589], [8.678, 5.124, 7.482], [3.179, 2.266, 9.937], [8.676, 3.602, 9.596], [1.629, 8.667, 6.31], [10.244, 8.133, 11.776], [8.938, 7.17, 11.425], [1.417, 9.094, 9.412], [5.948, 3.416, 10.445], [1.655, 8.47, 7.936], [7.398, 9.168, 8.398], [4.977, 1.277, 13.963], [8.72, 4.929, 14.267], [7.739, 5.598, 13.193], [3.836, 0.393, 6.167], [2.869, 3.189, 7.398], [4.651, 7.781, 14.516], [0.127, 3.354, 7.701], [7.478, 6.799, 12.113], [7.943, 5.652, 6.118], [7.91, 9.407, 5.298], [0.031, 9.854, 9.129], [6.96, 10.434, 7.478], [2.676, 10.108, 9.786], [5.672, 6.67, 7.762], [6.789, 10.482, 5.858], [5.194, 10.15, 5.617], [5.215, 0.806, 10.089], [6.838, 8.122, 12.806], [5.534, 3.272, 6.524], [9.414, 10.286, 10.195], [0.074, 8.82, 5.822], [6.182, 8.06, 8.458], [6.534, 6.389, 6.431], [7.602, 4.289, 5.246], [2.514, 9.981, 5.915], [3.943, 3.288, 6.168], [2.163, 3.732, 11.893], [9.007, 8.393, 6.024], [5.906, 1.925, 11.068], [3.984, 0.674, 7.773], [2.973, 6.073, 6.336], [8.116, 2.613, 7.149], [3.692, 1.853, 5.413], [9.68, 3.038, 12.068], [1.701, 4.351, 9.441], [9.042, 3.619, 7.997], [3.614, 4.779, 5.514], [7.008, 1.477, 5.213], [6.402, 6.068, 11.13], [8.846, 6.849, 5.472], [10.311, 4.997, 13.733], [8.564, 1.18, 18.027], [8.65, 8.45, 7.623], [5.913, 5.393, 8.73], [3.726, 0.823, 9.377], [6.908, 5.121, 17.917], [3.316, 9.975, 15.478], [2.83, 3.788, 10.434], [5.592, 4.974, 10.251], [1.006, 8.069, 10.668], [3.99, 4.928, 10.507], [7.038, 2.917, 5.983], [7.936, 9.728, 9.8], [1.665, 5.462, 7.087], [5.095, 1.864, 12.461], [0.408, 6.013, 23.78], [2.243, 6.196, 14.134], [2.704, 4.099, 19.505], [8.048, 7.754, 21.772], [5.328, 0.759, 21.967], [3.242, 2.025, 17.916], [8.093, 2.502, 23.726], [3.932, 9.413, 20.155], [0.403, 2.513, 23.786], [4.962, 9.27, 18.301], [2.609, 7.651, 19.598], [0.113, 5.961, 18.238], [3.425, 6.723, 15.691], [0.401, 9.516, 23.787], [6.801, 4.254, 23.353], [7.956, 7.827, 19.678], [2.728, 9.595, 18.274], [6.653, 2.733, 19.684], [5.67, 0.675, 18.526], [6.243, 7.614, 18.052], [8.049, 4.251, 21.768], [8.093, 9.499, 23.732], [5.328, 4.259, 21.963], [1.55, 7.764, 23.358], [0.078, 0.761, 21.97], [2.615, 0.868, 19.571], [2.798, 7.77, 21.771], [4.043, 2.467, 20.16], [6.169, 2.73, 16.884], [8.048, 0.75, 21.774], [5.328, 7.762, 21.965], [9.106, 2.523, 20.176], [1.954, 2.614, 16.217], [0.076, 7.763, 21.971], [4.212, 2.509, 22.253], [6.799, 7.754, 23.356], [2.439, 8.595, 15.594], [3.144, 4.473, 15.95], [1.548, 0.764, 23.361], [8.098, 5.998, 23.727], [9.464, 2.508, 22.255], [9.37, 4.282, 18.225], [5.652, 2.507, 23.78], [2.844, 9.515, 23.731], [1.568, 5.81, 19.649], [1.453, 2.572, 19.99], [7.939, 4.407, 19.654], [7.426, 6.651, 16.58], [10.384, 2.456, 18.582], [9.033, 9.538, 20.103], [6.603, 9.358, 19.686], [7.634, 0.659, 19.707], [2.799, 4.262, 21.767], [2.849, 6.014, 23.722], [2.846, 2.517, 23.729], [9.466, 6.008, 22.254], [8.976, 6.031, 15.445], [8.866, 7.248, 17.866], [4.0, 5.983, 20.117], [9.462, 9.51, 22.258], [6.797, 0.754, 23.358], [3.803, 7.212, 17.909], [5.655, 6.007, 23.777], [4.216, 6.01, 22.249], [9.264, 6.056, 20.106], [0.078, 4.258, 21.969], [4.528, 2.52, 14.908], [4.678, 9.772, 16.366], [1.553, 4.261, 23.356], [4.211, 9.511, 22.256], [5.651, 9.507, 23.784], [2.799, 0.768, 21.774], [7.492, 1.739, 11.339], [5.244, 2.429, 18.573], [5.375, 5.998, 18.755], [6.04, 8.9, 14.305], [0.808, 7.947, 18.786], [0.727, 3.528, 12.916], [4.479, 4.305, 18.188], [3.896, 0.015, 14.025], [1.366, 3.988, 17.877], [0.614, 6.575, 14.593], [9.734, 9.679, 11.662], [2.234, 0.58, 15.966], [1.001, 6.542, 16.428], [7.911, 1.736, 15.952], [7.16, 8.351, 15.552], [1.347, 2.686, 14.285], [0.139, 7.83, 13.32], [0.76, 0.55, 18.816], [4.878, 3.998, 16.126], [6.348, 0.451, 14.368], [6.621, 6.087, 20.118], [0.805, 9.544, 17.276], [5.434, 5.711, 15.851]]}, "structure_after_r2SCAN": {"cell_angstrom": [10.5, 10.5, 29.0], "elements": "O O Si O O Si O O O O Si Si O Si O O Si Si Si O Si O O O Si Si O O O O Si Si O O O O Si O O O O O Si O Si Si O Si O O O O Si O O O O O O O O Si O Si Si Si O O Si O O O O O Hf O O O O O O Hf Hf Hf Hf O Hf Hf O O O O O O O Hf O Hf O O O O O O Hf O Hf Hf O O Hf O Hf O O O O O Hf Hf Hf O O Hf O O O Hf O O O Hf Hf O O Hf O O O O Hf Hf O O O Ti Ti Ti O Ti O O O Ti O O O Bi O O O O Ti O O Bi O", "tags": "10011100110111100111001010010100011010000001010000110001011001111111010121122121211112211111222221211221122211222122111111112222111221221211222211111111111111111111111", "positions_angstrom": [[8.348, 3.428, 14.877], [4.109, 6.675, 7.342], [1.584, 4.051, 7.866], [9.723, 1.271, 10.184], [0.232, 2.033, 16.585], [8.886, 2.47, 10.819], [2.352, 7.379, 5.589], [8.678, 5.124, 7.482], [3.221, 2.234, 9.935], [8.734, 3.546, 9.605], [1.629, 8.667, 6.31], [10.332, 8.009, 11.744], [9.071, 7.013, 11.342], [1.45, 9.06, 9.421], [5.968, 3.333, 10.345], [1.655, 8.47, 7.936], [7.398, 9.168, 8.398], [5.1, 1.162, 13.904], [8.894, 4.79, 14.278], [7.988, 5.346, 13.079], [3.836, 0.393, 6.167], [2.869, 3.189, 7.398], [4.869, 7.731, 14.543], [0.127, 3.354, 7.701], [7.656, 6.598, 12.083], [7.943, 5.652, 6.118], [7.91, 9.407, 5.298], [0.039, 9.779, 9.161], [6.96, 10.434, 7.478], [2.693, 10.089, 9.79], [5.672, 6.67, 7.762], [6.789, 10.482, 5.858], [5.194, 10.15, 5.617], [5.25, 0.732, 10.059], [7.077, 7.903, 12.852], [5.534, 3.272, 6.524], [9.433, 10.203, 10.236], [0.074, 8.82, 5.822], [6.182, 8.06, 8.458], [6.534, 6.389, 6.431], [7.602, 4.289, 5.246], [2.514, 9.981, 5.915], [3.943, 3.288, 6.168], [2.217, 3.676, 11.897], [9.007, 8.393, 6.024], [5.95, 1.863, 11.017], [3.984, 0.674, 7.773], [2.973, 6.073, 6.336], [8.116, 2.613, 7.149], [3.692, 1.853, 5.413], [9.747, 2.974, 12.088], [1.74, 4.327, 9.444], [9.042, 3.619, 7.997], [3.614, 4.779, 5.514], [7.008, 1.477, 5.213], [6.505, 5.928, 11.145], [8.846, 6.849, 5.472], [10.517, 4.822, 13.842], [8.703, 1.121, 18.025], [8.65, 8.45, 7.623], [5.913, 5.393, 8.73], [3.751, 0.786, 9.377], [7.072, 5.055, 17.925], [3.48, 9.901, 15.486], [2.872, 3.753, 10.431], [5.638, 4.907, 10.238], [1.098, 8.005, 10.656], [4.042, 4.878, 10.533], [7.038, 2.917, 5.983], [7.943, 9.704, 9.809], [1.665, 5.462, 7.087], [5.15, 1.789, 12.414], [0.539, 5.929, 23.78], [2.449, 6.138, 14.135], [2.853, 4.022, 19.498], [8.18, 7.67, 21.771], [5.459, 0.675, 21.966], [3.395, 1.947, 17.928], [8.224, 2.419, 23.726], [4.092, 9.306, 20.155], [0.534, 2.429, 23.785], [5.116, 9.207, 18.306], [2.764, 7.571, 19.59], [0.255, 5.881, 18.239], [3.632, 6.662, 15.691], [0.532, 9.432, 23.786], [6.932, 4.17, 23.353], [8.099, 7.761, 19.678], [2.884, 9.522, 18.28], [6.789, 2.664, 19.688], [5.842, 0.602, 18.526], [6.388, 7.538, 18.07], [8.18, 4.168, 21.768], [8.224, 9.415, 23.732], [5.459, 4.175, 21.963], [1.682, 7.68, 23.357], [0.209, 0.677, 21.969], [2.752, 0.792, 19.58], [2.93, 7.686, 21.77], [4.182, 2.39, 20.159], [6.338, 2.639, 16.891], [8.18, 0.667, 21.773], [5.459, 7.678, 21.965], [9.243, 2.436, 20.171], [2.115, 2.516, 16.221], [0.207, 7.68, 21.97], [4.344, 2.426, 22.252], [6.93, 7.67, 23.356], [2.629, 8.502, 15.6], [3.335, 4.366, 15.931], [1.68, 0.68, 23.36], [8.229, 5.914, 23.726], [9.595, 2.424, 22.255], [9.524, 4.2, 18.232], [5.783, 2.423, 23.78], [2.975, 9.431, 23.731], [1.713, 5.73, 19.632], [1.596, 2.497, 19.988], [8.083, 4.326, 19.655], [7.572, 6.597, 16.584], [10.533, 2.381, 18.584], [9.178, 9.459, 20.085], [6.746, 9.288, 19.699], [7.77, 0.587, 19.715], [2.93, 4.178, 21.767], [2.98, 5.93, 23.721], [2.977, 2.433, 23.729], [9.597, 5.924, 22.254], [9.04, 5.963, 15.388], [9.017, 7.168, 17.864], [4.136, 5.907, 20.108], [9.593, 9.427, 22.258], [6.928, 0.67, 23.358], [3.953, 7.121, 17.885], [5.786, 5.924, 23.777], [4.347, 5.927, 22.249], [9.403, 5.981, 20.098], [0.209, 4.175, 21.969], [4.758, 2.414, 14.886], [4.844, 9.731, 16.372], [1.684, 4.177, 23.355], [4.342, 9.427, 22.256], [5.782, 9.423, 23.784], [2.93, 0.684, 21.774], [7.533, 1.71, 11.324], [5.383, 2.352, 18.576], [5.531, 5.913, 18.763], [6.292, 8.787, 14.283], [0.97, 7.866, 18.758], [0.836, 3.35, 12.949], [4.642, 4.223, 18.183], [3.959, -0.025, 14.02], [1.532, 3.903, 17.86], [0.807, 6.466, 14.571], [9.763, 9.543, 11.678], [2.39, 0.483, 16.01], [1.102, 6.432, 16.398], [8.051, 1.611, 15.971], [7.368, 8.349, 15.61], [1.541, 2.493, 14.27], [0.25, 7.672, 13.27], [0.902, 0.463, 18.822], [5.064, 3.903, 16.094], [6.465, 0.296, 14.226], [6.757, 5.998, 20.135], [0.951, 9.478, 17.274], [5.621, 5.626, 15.835]]}, "run_times": ["melt and quench of 2 cells with the learned potential PET-MAD, 64 runs (167 atoms): 2,158 to 6,281 s each on 4 vCPUs (AMD EPYC, Intel Xeon).", "r²SCAN relaxation, 128 runs (167 atoms): 103 to 1,185 s each on 16 vCPUs (AMD EPYC, Intel Xeon).", "HSE06 single point, 4 runs (167 atoms): 488 to 725 s each on 16 vCPUs (AMD EPYC, Intel Xeon)."]}